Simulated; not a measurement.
{"series": "Core levels of the products of the adsorption of Hacac on β-Ga₂O₃(010)", "what_changes": "how the surface is ended", "about": "These values are gathered from the members' own records, and the series may have further members that aren't given here. A pair of members is compared in the methods that have both. The methods disagree on it if two put it in opposite orders, each by more than any stated margin, and it's otherwise too close to tell if one is within that margin. Signs are counted likewise. A percentage is null where the mean size is within the margin. Agreement between methods doesn't show that they're right.", "quantities": [{"quantity": "O 1s binding energy from the clean face's vacuum level, in eV", "methods_and_checks": ["Plane-wave PAW DFT in VASP 6.6.1, as the difference of total energies with and without a core hole, corrected on a surface for the hole's periodic images. Each functional takes the same structure, which r²SCAN+rVV10 in our DFT code relaxed, mostly from a learned potential's proposal. Each element's binding energies are tied to one measured line, so the functionals' agreement on their size shows little, and it's their changes between members that test them. The runs have a frozen core, and on our test molecules r²SCAN's 2p shifts of Al, Si, P and S were on average 6 to 7% larger than all-electron PySCF's, by up to 0.6 eV, and some metals' were off by as large a share or more. A small shift whose initial- and final-state parts nearly cancel can be off by a larger one. A member with unlike atoms of an element gives the sort that its note names. Unless the quantity names an element, that atom can be of another element from one member to the next, as the one that binds comes first. Outside metals each face has its own zero, its vacuum level, so a change of binding energy between faces includes that of their potentials, and spectra wouldn't show it as it stands. Members can differ in their site and coverage, and their own records have the known errors."], "members": [{"member": "bare β-Ga₂O₃(010)", "note": "1s of O in C5H7O2, bonded to C, and to Ga of the surface; its sort is unchecked against measurements", "r²SCAN": 538.3, "HSE06": 538.28, "PBEsol": 538.33}, {"member": "hydroxylated β-Ga₂O₃(010), with 5.8 terminal OH and 5.8 bridging OH per nm²", "note": "1s of O in C5H7O2, bonded to C, and to Ga of the surface; its sort is unchecked against measurements", "r²SCAN": 536.61, "HSE06": 536.56, "PBEsol": 536.62}], "agreement": {"margin": 0.1, "all methods": {"on_each_member's_sign": {"agree": 2, "disagree": 0}, "on_each_pair's_order": {"agree": 1, "disagree": 0}}, "HSE06 against r²SCAN": {"on_each_member's_sign": {"agree": 2, "disagree": 0}, "on_each_pair's_order": {"agree": 1, "disagree": 0}, "mean_difference": -0.035, "mean_absolute_difference_as_percent_of_the_mean_size": 0.0, "mean_absolute_difference_in_changes_between_members_as_percent_of_their_mean_size": 1.8}, "PBEsol against r²SCAN": {"on_each_member's_sign": {"agree": 2, "disagree": 0}, "on_each_pair's_order": {"agree": 1, "disagree": 0}, "mean_difference": 0.02, "mean_absolute_difference_as_percent_of_the_mean_size": 0.0, "mean_absolute_difference_in_changes_between_members_as_percent_of_their_mean_size": 1.2}}}, {"quantity": "shift from free Hacac's O bonded to C, in eV", "methods_and_checks": ["Plane-wave PAW DFT in VASP 6.6.1, as the difference of total energies with and without a core hole, corrected on a surface for the hole's periodic images. Each functional takes the same structure, which r²SCAN+rVV10 in our DFT code relaxed, mostly from a learned potential's proposal. Each element's binding energies are tied to one measured line, so the functionals' agreement on their size shows little, and it's their changes between members that test them. The runs have a frozen core, and on our test molecules r²SCAN's 2p shifts of Al, Si, P and S were on average 6 to 7% larger than all-electron PySCF's, by up to 0.6 eV, and some metals' were off by as large a share or more. A small shift whose initial- and final-state parts nearly cancel can be off by a larger one. A member with unlike atoms of an element gives the sort that its note names. Unless the quantity names an element, that atom can be of another element from one member to the next, as the one that binds comes first. Outside metals each face has its own zero, its vacuum level, so a change of binding energy between faces includes that of their potentials, and spectra wouldn't show it as it stands. Members can differ in their site and coverage, and their own records have the known errors."], "members": [{"member": "bare β-Ga₂O₃(010)", "note": "1s of O in C5H7O2, bonded to C, and to Ga of the surface; counted from free Hacac's O bonded to C; its sort is unchecked against measurements", "r²SCAN": 1.08, "HSE06": 1.1, "PBEsol": 1.0}, {"member": "hydroxylated β-Ga₂O₃(010), with 5.8 terminal OH and 5.8 bridging OH per nm²", "note": "1s of O in C5H7O2, bonded to C, and to Ga of the surface; counted from free Hacac's O bonded to C; its sort is unchecked against measurements", "r²SCAN": -0.61, "HSE06": -0.63, "PBEsol": -0.71}], "agreement": {"margin": 0.1, "all methods": {"on_each_member's_sign": {"agree": 2, "disagree": 0}, "on_each_pair's_order": {"agree": 1, "disagree": 0}}, "HSE06 against r²SCAN": {"on_each_member's_sign": {"agree": 2, "disagree": 0}, "on_each_pair's_order": {"agree": 1, "disagree": 0}, "mean_difference": 0.0, "mean_absolute_difference_as_percent_of_the_mean_size": 2.4, "mean_absolute_difference_in_changes_between_members_as_percent_of_their_mean_size": 2.4}, "PBEsol against r²SCAN": {"on_each_member's_sign": {"agree": 2, "disagree": 0}, "on_each_pair's_order": {"agree": 1, "disagree": 0}, "mean_difference": -0.09, "mean_absolute_difference_as_percent_of_the_mean_size": 10.7, "mean_absolute_difference_in_changes_between_members_as_percent_of_their_mean_size": 1.2}}}, {"quantity": "C 1s binding energy from the clean face's vacuum level, in eV", "methods_and_checks": ["Plane-wave PAW DFT in VASP 6.6.1, as the difference of total energies with and without a core hole, corrected on a surface for the hole's periodic images. Each functional takes the same structure, which r²SCAN+rVV10 in our DFT code relaxed, mostly from a learned potential's proposal. Each element's binding energies are tied to one measured line, so the functionals' agreement on their size shows little, and it's their changes between members that test them. The runs have a frozen core, and on our test molecules r²SCAN's 2p shifts of Al, Si, P and S were on average 6 to 7% larger than all-electron PySCF's, by up to 0.6 eV, and some metals' were off by as large a share or more. A small shift whose initial- and final-state parts nearly cancel can be off by a larger one. A member with unlike atoms of an element gives the sort that its note names. Unless the quantity names an element, that atom can be of another element from one member to the next, as the one that binds comes first. Outside metals each face has its own zero, its vacuum level, so a change of binding energy between faces includes that of their potentials, and spectra wouldn't show it as it stands. Members can differ in their site and coverage, and their own records have the known errors."], "members": [{"member": "bare β-Ga₂O₃(010)", "note": "1s of C in C5H7O2, bonded to O and 2 C; its own record has a doubt; its sort is unchecked against measurements. Its energy was slow to settle, probably as electrons drifted into a level that the hole pulls down, so every functional's value may include some or all of that transfer.", "HSE06": 293.58, "PBEsol": 293.19}, {"member": "hydroxylated β-Ga₂O₃(010), with 5.8 terminal OH and 5.8 bridging OH per nm²", "note": "1s of C in C5H7O2, bonded to O and 2 C; its sort is unchecked against measurements", "r²SCAN": 292.1, "HSE06": 292.35, "PBEsol": 291.99}]}, {"quantity": "shift from free Hacac's C bonded to O and 2 C, in eV", "methods_and_checks": ["Plane-wave PAW DFT in VASP 6.6.1, as the difference of total energies with and without a core hole, corrected on a surface for the hole's periodic images. Each functional takes the same structure, which r²SCAN+rVV10 in our DFT code relaxed, mostly from a learned potential's proposal. Each element's binding energies are tied to one measured line, so the functionals' agreement on their size shows little, and it's their changes between members that test them. The runs have a frozen core, and on our test molecules r²SCAN's 2p shifts of Al, Si, P and S were on average 6 to 7% larger than all-electron PySCF's, by up to 0.6 eV, and some metals' were off by as large a share or more. A small shift whose initial- and final-state parts nearly cancel can be off by a larger one. A member with unlike atoms of an element gives the sort that its note names. Unless the quantity names an element, that atom can be of another element from one member to the next, as the one that binds comes first. Outside metals each face has its own zero, its vacuum level, so a change of binding energy between faces includes that of their potentials, and spectra wouldn't show it as it stands. Members can differ in their site and coverage, and their own records have the known errors."], "members": [{"member": "bare β-Ga₂O₃(010)", "note": "1s of C in C5H7O2, bonded to O and 2 C; counted from free Hacac's C bonded to O and 2 C (the mean of 2 such atoms, at 292.87 eV in r²SCAN); its own record has a doubt; its sort is unchecked against measurements. Its energy was slow to settle, probably as electrons drifted into a level that the hole pulls down, so every functional's value may include some or all of that transfer.", "HSE06": 0.53, "PBEsol": 0.33}, {"member": "hydroxylated β-Ga₂O₃(010), with 5.8 terminal OH and 5.8 bridging OH per nm²", "note": "1s of C in C5H7O2, bonded to O and 2 C; counted from free Hacac's C bonded to O and 2 C (the mean of 2 such atoms, at 292.87 eV in r²SCAN); its sort is unchecked against measurements", "r²SCAN": -0.76, "HSE06": -0.69, "PBEsol": -0.86}]}, {"quantity": "shift from free Hacac's C bonded to 3 H and C, in eV", "methods_and_checks": ["Plane-wave PAW DFT in VASP 6.6.1, as the difference of total energies with and without a core hole, corrected on a surface for the hole's periodic images. Each functional takes the same structure, which r²SCAN+rVV10 in our DFT code relaxed, mostly from a learned potential's proposal. Each element's binding energies are tied to one measured line, so the functionals' agreement on their size shows little, and it's their changes between members that test them. The runs have a frozen core, and on our test molecules r²SCAN's 2p shifts of Al, Si, P and S were on average 6 to 7% larger than all-electron PySCF's, by up to 0.6 eV, and some metals' were off by as large a share or more. A small shift whose initial- and final-state parts nearly cancel can be off by a larger one. A member with unlike atoms of an element gives the sort that its note names. Unless the quantity names an element, that atom can be of another element from one member to the next, as the one that binds comes first. Outside metals each face has its own zero, its vacuum level, so a change of binding energy between faces includes that of their potentials, and spectra wouldn't show it as it stands. Members can differ in their site and coverage, and their own records have the known errors."], "members": [{"member": "bare β-Ga₂O₃(010)", "note": "1s of C in C5H7O2, bonded to 3 H and C; counted from free Hacac's C bonded to 3 H and C (the mean of 2 such atoms, at 291.05 eV in r²SCAN, which lie from 290.88 to 291.21); its sort is unchecked against measurements", "HSE06": 0.05, "PBEsol": -0.04}, {"member": "hydroxylated β-Ga₂O₃(010), with 5.8 terminal OH and 5.8 bridging OH per nm²", "note": "1s of C in C5H7O2, bonded to 3 H and C; the mean of 1 at -1.13 and 1 at -0.40 in r²SCAN; counted from free Hacac's C bonded to 3 H and C (the mean of 2 such atoms, at 291.05 eV in r²SCAN, which lie from 290.88 to 291.21); its sort is unchecked against measurements", "r²SCAN": -0.77, "HSE06": -0.73, "PBEsol": -0.84}]}, {"quantity": "shift from free Hacac's C bonded to H and 2 C, in eV", "methods_and_checks": ["Plane-wave PAW DFT in VASP 6.6.1, as the difference of total energies with and without a core hole, corrected on a surface for the hole's periodic images. Each functional takes the same structure, which r²SCAN+rVV10 in our DFT code relaxed, mostly from a learned potential's proposal. Each element's binding energies are tied to one measured line, so the functionals' agreement on their size shows little, and it's their changes between members that test them. The runs have a frozen core, and on our test molecules r²SCAN's 2p shifts of Al, Si, P and S were on average 6 to 7% larger than all-electron PySCF's, by up to 0.6 eV, and some metals' were off by as large a share or more. A small shift whose initial- and final-state parts nearly cancel can be off by a larger one. A member with unlike atoms of an element gives the sort that its note names. Unless the quantity names an element, that atom can be of another element from one member to the next, as the one that binds comes first. Outside metals each face has its own zero, its vacuum level, so a change of binding energy between faces includes that of their potentials, and spectra wouldn't show it as it stands. Members can differ in their site and coverage, and their own records have the known errors."], "members": [{"member": "bare β-Ga₂O₃(010)", "note": "1s of C in C5H7O2, bonded to H and 2 C; counted from free Hacac's C bonded to H and 2 C; its sort is unchecked against measurements", "r²SCAN": 0.49, "HSE06": 0.51, "PBEsol": 0.42}, {"member": "hydroxylated β-Ga₂O₃(010), with 5.8 terminal OH and 5.8 bridging OH per nm²", "note": "1s of C in C5H7O2, bonded to H and 2 C; counted from free Hacac's C bonded to H and 2 C; its sort is unchecked against measurements", "r²SCAN": -0.7, "HSE06": -0.68, "PBEsol": -0.76}], "agreement": {"margin": 0.1, "all methods": {"on_each_member's_sign": {"agree": 2, "disagree": 0}, "on_each_pair's_order": {"agree": 1, "disagree": 0}}, "HSE06 against r²SCAN": {"on_each_member's_sign": {"agree": 2, "disagree": 0}, "on_each_pair's_order": {"agree": 1, "disagree": 0}, "mean_difference": 0.02, "mean_absolute_difference_as_percent_of_the_mean_size": 3.4, "mean_absolute_difference_in_changes_between_members_as_percent_of_their_mean_size": 0.0}, "PBEsol against r²SCAN": {"on_each_member's_sign": {"agree": 2, "disagree": 0}, "on_each_pair's_order": {"agree": 1, "disagree": 0}, "mean_difference": -0.065, "mean_absolute_difference_as_percent_of_the_mean_size": 10.9, "mean_absolute_difference_in_changes_between_members_as_percent_of_their_mean_size": 0.8}}}, {"quantity": "shift from the substrate's own line, of a surface atom that the species has changed, in eV", "methods_and_checks": ["Plane-wave PAW DFT in VASP 6.6.1, as the difference of total energies with and without a core hole, corrected on a surface for the hole's periodic images. Each functional takes the same structure, which r²SCAN+rVV10 in our DFT code relaxed, mostly from a learned potential's proposal. Each element's binding energies are tied to one measured line, so the functionals' agreement on their size shows little, and it's their changes between members that test them. The runs have a frozen core, and on our test molecules r²SCAN's 2p shifts of Al, Si, P and S were on average 6 to 7% larger than all-electron PySCF's, by up to 0.6 eV, and some metals' were off by as large a share or more. A small shift whose initial- and final-state parts nearly cancel can be off by a larger one. A member with unlike atoms of an element gives the sort that its note names. Unless the quantity names an element, that atom can be of another element from one member to the next, as the one that binds comes first. Outside metals each face has its own zero, its vacuum level, so a change of binding energy between faces includes that of their potentials, and spectra wouldn't show it as it stands. Members can differ in their site and coverage, and their own records have the known errors."], "members": [{"member": "bare β-Ga₂O₃(010)", "note": "2p3/2 of surface Ga bonded to 3 O, and to O of the species; the mean of 1 at -0.13 and 1 at 0.71 in r²SCAN; its sort is unchecked against measurements", "r²SCAN": 0.29, "HSE06": 0.29, "PBEsol": 0.31}, {"member": "hydroxylated β-Ga₂O₃(010), with 5.8 terminal OH and 5.8 bridging OH per nm²", "note": "2p3/2 of surface Ga bonded to 5 O, and to O of the species; its sort is unchecked against measurements", "r²SCAN": -0.12, "HSE06": -0.13, "PBEsol": -0.1}], "agreement": {"margin": 0.1, "all methods": {"on_each_member's_sign": {"agree": 1, "disagree": 0, "too_close_to_tell": 1}, "on_each_pair's_order": {"agree": 1, "disagree": 0}}, "HSE06 against r²SCAN": {"on_each_member's_sign": {"agree": 2, "disagree": 0}, "on_each_pair's_order": {"agree": 1, "disagree": 0}, "mean_difference": -0.005, "mean_absolute_difference_as_percent_of_the_mean_size": 2.4, "mean_absolute_difference_in_changes_between_members_as_percent_of_their_mean_size": 2.4}, "PBEsol against r²SCAN": {"on_each_member's_sign": {"agree": 1, "disagree": 0, "too_close_to_tell": 1}, "on_each_pair's_order": {"agree": 1, "disagree": 0}, "mean_difference": 0.02, "mean_absolute_difference_as_percent_of_the_mean_size": 9.8, "mean_absolute_difference_in_changes_between_members_as_percent_of_their_mean_size": 0.0}}}]}